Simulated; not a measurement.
{"formula": "B", "space_group": "R-3m", "property": "lattice thermal conductivity", "of": {"temperature_K": 600}, "method": {"name": "the phonons' Boltzmann equation with three-phonon, four-phonon and isotope scattering, and wave-like tunnelling between branches, on forces from r²SCAN", "program": "The DFT code, phono3py 4.13 and FourPhonon 1.3, with our own scripts for the force constants", "known_error": "In our test of r²SCAN near 300 K on 44 crystals that are bonded in three dimensions, it lay typically 13% above single crystals' measured values and 50% above polycrystals', and one in ten was off by a factor of 2."}, "notes": ["The conductivity is a mean over directions, for the perfect lattice as it is at 0 K, whether or not that survives to this temperature.", "The force constants were fitted to the forces in 90 randomly displaced supercells.", "The strongest bonds set the cubic forces' share, which says little of a loosely held atom.", "The carriers' medians are weighted by the heat that each mode carries, and that of the free path needn't be the product of the other two. These medians follow whichever modes still carry the heat, so more scattering can raise them.", "Branches are counted from the lowest at each wavevector.", "The phonons' mesh has 729 wavevectors, and a listed mode's share of the heat is that of all its equivalent wavevectors together. The modes nearest Γ also stand for the longer waves that the mesh misses, so their shares, and those of the lowest frequencies, depend on the mesh.", "Tunnelling between branches is in the conductivity, and is left out of the shares of the heat and of the medians. Tunnelling isn't calculated again for any figure in grains, with one isotope or without four-phonon scattering.", "The grains' walls are taken to scatter every phonon.", "Wavevectors q are in the reciprocal axes of the conventional cell.", "The remaining notes are on the crystal's structure and ground state.", "The gap in r²SCAN is typically 20 to 30% too narrow, by our tests."], "caution": "The crystal's structure or ground state is in some doubt; see the notes after the results.", "structure": {"cell": {"a": 4.899, "c": 12.514}, "sites": [["B", "18h", 0.1185, 0.8815, 0.3914], ["B", "18h", 0.1371, 0.8629, 0.1424]], "relaxed_in": "r²SCAN", "starting_structure": "a measured one from the Crystallography Open Database"}, "values": {"conductivity_W_per_m_K": 43, "conductivity_by_axis_W_per_m_K": {"a": 32, "b": 32, "c": 64}, "isotopically_pure_conductivity_W_per_m_K": 47, "conductivity_in_100_nm_grains_W_per_m_K": 24, "lattice_thermal_diffusivity_mm2_per_s": 9.6, "isochoric_heat_capacity_MJ_per_m3_K": 4.48, "heat_carriers": {"median_free_path_nm": 58, "median_speed_km_per_s": 8.4, "median_lifetime_ps": 6.4, "percent_of_heat_capacity_that_carries_half_the_heat": 0.75}, "frequency_below_which_heat_is_carried_cm-1": {"50%": 193, "90%": 448}, "percent_of_heat_by_frequency_cm-1": {"0 to 100": 16, "100 to 200": 36, "200 to 300": 20, "300 to 400": 12, "400 to 500": 9, "500 to 600": 1, "over 600": 5}, "percent_of_heat_by_branch": {"1": 21, "2": 33, "3": 27, "4": 4, "5": 4, "6": 5, "7 to 36": 6}, "modes_that_carry_the_most_heat": [{"branch": 2, "at": "q = (1/9, 0, 0)", "equivalent_wavevectors": 6, "frequency_cm-1": 81, "speed_km_per_s": 9.2, "lifetime_ps": 55, "percent_of_heat": 7.6}, {"branch": 3, "at": "q = (0, 1/9, 1/3)", "equivalent_wavevectors": 6, "frequency_cm-1": 174, "speed_km_per_s": 14, "lifetime_ps": 13, "percent_of_heat": 3.7}, {"branch": 3, "at": "q = (1/9, 0, 1/3)", "equivalent_wavevectors": 6, "frequency_cm-1": 180, "speed_km_per_s": 14, "lifetime_ps": 13, "percent_of_heat": 3.6}, {"branch": 2, "at": "q = (0, 0, 1/3)", "equivalent_wavevectors": 2, "frequency_cm-1": 83, "speed_km_per_s": 9.2, "lifetime_ps": 67, "percent_of_heat": 3.5}, {"branch": 1, "at": "q = (0, 0, 1/3)", "equivalent_wavevectors": 2, "frequency_cm-1": 83, "speed_km_per_s": 9.2, "lifetime_ps": 67, "percent_of_heat": 3.5}, {"branch": 3, "at": "q = (1/9, 0, 0)", "equivalent_wavevectors": 6, "frequency_cm-1": 117, "speed_km_per_s": 13, "lifetime_ps": 12, "percent_of_heat": 3.4}, {"branch": 3, "at": "q = (0, 0, 1/3)", "equivalent_wavevectors": 2, "frequency_cm-1": 140, "speed_km_per_s": 15, "lifetime_ps": 21, "percent_of_heat": 3.1}, {"branch": 2, "at": "q = (0, 1/9, 1/3)", "equivalent_wavevectors": 6, "frequency_cm-1": 120, "speed_km_per_s": 9.4, "lifetime_ps": 14, "percent_of_heat": 1.8}], "heat_capacity_weighted_anharmonic_linewidth_percent_of_frequency": 0.61, "cubic_forces_at_classical_thermal_displacements_percent_of_harmonic": 17, "four_phonon_percent_of_heat_carrying_phonons_scattering": 4, "tunnelling_percent_of_conductivity": 2}, "ground_state": {"method": "r²SCAN", "program": "dft", "energy_above_hull_meV_per_atom": 0, "magnetic_order": "none"}, "notes_on_the_results": {"notes": ["The conductivity would be 5% higher without four-phonon scattering, and 1% lower in the relaxation-time approximation.", "Our own correction for the longest sound waves, which phono3py's mesh samples poorly, gives 15% of the conductivity.", "A separate calculation of its harmonic spectrum, by frozen waves, found no imaginary mode at its own wavevectors.", "The remaining notes are on the crystal's structure and ground state.", "Learned potentials relaxed some other structures of this formula and put them higher, and DFT didn't calculate them, so one may still be lower."]}, "run_times": {"this_property": ["Drawing of randomly displaced supercells: 1 s on 4 vCPUs (AMD EPYC).", "r²SCAN single point, 62 runs: from 2 s (36 atoms, 32 k-points) to 20 s (60 atoms, 16 k-points) on 16 vCPUs, summing to 5.6 min.", "r²SCAN single point, 32 runs: from 6 s (36 atoms, 24 k-points) to 24 s (48 atoms, 16 k-points) on 4 vCPUs, summing to 7.7 min.", "phono3py and FourPhonon, phonon Boltzmann transport with three-phonon scattering and randomly sampled four-phonon processes, after a fit of force constants to given forces (12 atoms, 729 three-phonon q-points): 1.8 min on 16 vCPUs (AMD EPYC).", "Together these used 2.5 vCPU-hours."]}}